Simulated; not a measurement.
{"formula": "Na4Al3Si9O24Cl", "space_group": "P1", "property": "Bader charges", "method": {"name": "r²SCAN, with Bader's analysis of the density", "program": "our DFT code", "known_error": "In our tests on over 100 crystals, our DFT code's and VASP's mean charges of an element differed by 0.01 e in the median, and by about 0.3 e at most, in perchlorates, where our DFT code's match a calculation with all the electrons."}, "notes": ["A Bader charge is not an oxidation state: in a salt it's usually smaller, and in an alloy it also counts how the atoms share the space.", "Our own script averages the atoms' charges, and gives any maximum of the density on a bond between two like atoms of a non-metal or metalloid to those atoms.", "The remaining notes are on the crystal's structure and ground state.", "The gap in r²SCAN is typically 20 to 30% too narrow, by our tests."], "values": {"mean_charges_e": {"Na": 0.91, "Al": 2.59, "Si": 3.35, "O": -1.7, "Cl": -0.88}, "mean_basin_volumes_Å3": {"Na": 9.5, "Al": 3.5, "Si": 2.7, "O": 17.8, "Cl": 44.1}}, "structure": {"cell": {"a": 7.574, "b": 9.244, "c": 9.266, "alpha": 80.53, "beta": 66.37, "gamma": 66.41}, "sites": [["Na", "1a", 0, 0, 0], ["Na", "1a", 0.1006, 0.2483, 0.5796], ["Na", "1a", 0.3617, 0.5697, 0.7266], ["Na", "1a", 0.4737, 0.8365, 0.342], ["Al", "1a", 0.0949, 0.3347, 0.9073], ["Al", "1a", 0.5114, 0.1635, 0.2353], ["Al", "1a", 0.784, 0.478, 0.4008], ["Si", "1a", 0.1101, 0.1508, 0.2322], ["Si", "1a", 0.3532, 0.4884, 0.4091], ["Si", "1a", 0.3525, 0.659, 0.0843], ["Si", "1a", 0.5595, 0.1627, 0.7296], ["Si", "1a", 0.6486, 0.8376, 0.9123], ["Si", "1a", 0.6784, 0.338, 0.9102], ["Si", "1a", 0.8169, 0.9791, 0.4081], ["Si", "1a", 0.8917, 0.654, 0.591], ["Si", "1a", 0.9511, 0.6587, 0.0755], ["O", "1a", 0.0308, 0.0025, 0.2928], ["O", "1a", 0.0785, 0.5177, 0.9506], ["O", "1a", 0.0899, 0.2016, 0.063], ["O", "1a", 0.1196, 0.7266, 0.0813], ["O", "1a", 0.1373, 0.5586, 0.5602], ["O", "1a", 0.3242, 0.2591, 0.7459], ["O", "1a", 0.3446, 0.0833, 0.2264], ["O", "1a", 0.3489, 0.6121, 0.2603], ["O", "1a", 0.3719, 0.3216, 0.3652], ["O", "1a", 0.4429, 0.7992, 0.0249], ["O", "1a", 0.4923, 0.5118, 0.9636], ["O", "1a", 0.5301, 0.4879, 0.4621], ["O", "1a", 0.5804, 0.0166, 0.8535], ["O", "1a", 0.6451, 0.2832, 0.7675], ["O", "1a", 0.6623, 0.2147, 0.0534], ["O", "1a", 0.6749, 0.006, 0.3089], ["O", "1a", 0.7032, 0.0999, 0.5534], ["O", "1a", 0.7771, 0.7148, 0.77], ["O", "1a", 0.7941, 0.5419, 0.5629], ["O", "1a", 0.7934, 0.8122, 0.0126], ["O", "1a", 0.8138, 0.6133, 0.2453], ["O", "1a", 0.8753, 0.8006, 0.4709], ["O", "1a", 0.9036, 0.3479, 0.8411], ["O", "1a", 0.9723, 0.2918, 0.3582], ["Cl", "1a", 0.232, 0.9067, 0.6695]], "relaxed_in": "r²SCAN", "starting_structure": "a calculated one from the Materials Project"}, "ground_state": {"method": "r²SCAN", "program": "our DFT code", "energy_above_hull_meV_per_atom": 10, "magnetic_order": "none"}, "run_times": {"this_property": ["Our DFT code, r²SCAN single point with Bader charges (41 atoms, 80 k-points): 67 s on 16 vCPUs (Intel Xeon)."]}}